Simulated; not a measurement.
{"formula": "Au3Ga2Te4", "space_group": "C2/c", "property": "plasma frequency and Fermi velocity", "method": {"name": "r²SCAN+rVV10", "program": "The DFT code and BoltzTraP2 26.3.1", "known_error": "In our tests on 28 metals, its plasma frequencies missed the measured ones by 13% in the median and were mostly too high, most of all in the magnets Fe and FeSn, at 1.7 and 2.6 times the measured."}, "notes": ["BoltzTraP2 interpolated the bands from 2457 irreducible k-points. The sums over the Fermi surface are at 300 K, without spin–orbit coupling. The plasma frequency is Drude's, unscreened. All electrons are taken to have one mean free path λ, which isn't calculated. Correlations that make electrons heavier are left out."], "caution": "Some of these results are doubtful; see the notes after them.", "structure": {"cell": {"a": 10.911, "b": 13.386, "c": 7.186, "beta": 95.99}, "sites": [["Au", "4e", 0, 0.0716, 0.25], ["Au", "8f", 0.2152, 0.1815, 0.2638], ["Ga", "8f", 0.1607, 0.0519, 0.7052], ["Te", "8f", 0.084, 0.2232, 0.5448], ["Te", "8f", 0.1883, 0.435, 0.981]], "relaxed_in": "r²SCAN+rVV10", "starting_structure": "a calculated one from the Alexandria database"}, "values": {"plasma_frequency_eV": 1.35, "rms_fermi_velocity_1e5_m_per_s": 3.97, "resistivity_times_mean_free_path_1e-16_ohm_m2": 117, "lowest_plasma_frequency_eV": 0.53, "highest_plasma_frequency_eV": 2.17, "resistivity_times_mean_free_path_along_best_axis_1e-16_ohm_m2": 48.3, "resistivity_times_mean_free_path_along_worst_axis_1e-16_ohm_m2": 556}, "ground_state": {"method": "r²SCAN+rVV10", "program": "dft", "energy_above_hull_meV_per_atom": 106, "magnetic_order": "none"}, "notes_on_the_results": {"notes": ["The plasma frequency is 2.17 eV along [101], 0.72 along b and 0.53 at 25° from [10−1], with a root mean square of 1.35. On their own k-mesh, these sums have 0.13 states per eV and atom at the Fermi level.", "The resistivity times λ is 48.3 × 10⁻¹⁶ Ω m² along [101], 308 along b and 556 at 24° from [10−1], with a harmonic mean of 117.", "In this method it has few carriers, whose number rests on a slight overlap of the bands, so these figures are only rough."]}, "run_times": {"this_property": ["r²SCAN+rVV10 single point with band energies, 11 runs (18 atoms, 90 k-points): from 26 s (bands at 55 k-points) to 2.3 min (bands at 917 k-points) on 16 vCPUs, summing to 19 min.", "BoltzTraP2, band interpolation and Boltzmann transport, 5 runs (18 atoms, 4 bands): from 2 s (55 irreducible k-points) to 19 s (2,457 irreducible k-points) on 4 vCPUs (AMD EPYC), summing to 30 s.", "Together these used 5.1 vCPU-hours."]}}